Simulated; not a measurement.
{"formula": "BaSrSiO4", "space_group": "P2_12_12_1", "property": "Pockels effect", "method": {"name": "r²SCAN perturbation theory for χ⁽²⁾, the Raman tensors, the Born charges and the vibrations at Γ, in a clamped cell at 0 K and at low optical frequency", "program": "The DFT code, with our own scripts for combining those by Veithen, Gonze and Ghosez's formula", "known_error": "In our tests on ten bulk crystals with gaps over 1.5 eV in r²SCAN, a main entry was typically 16% from the measured one and 0.6 to 1.3 times it, but three or four times off against films of AlN and GaN, and other entries were rougher."}, "notes": ["r is in Voigt's notation, with x, y and z along a, b and c. Symmetry gives the entries that aren't listed, and all change sign in the inverted crystal.", "Each largest value is over all polarisations of the light and directions of the field. The field's sense, which isn't given, is the one that makes r positive, and its parts' signs follow that.", "A field E changes the refractive index n by −n³rE/2.", "The remaining notes are on the crystal's structure and ground state.", "The gap in r²SCAN is typically 20 to 30% too narrow, by our tests."], "structure": {"cell": {"a": 5.754, "b": 7.335, "c": 9.818}, "sites": [["Ba", "4a", 0.0119, 0.0877, 0.4147], ["Sr", "4a", 0.0152, 0.2508, 0.8031], ["Si", "4a", 0.0152, 0.5261, 0.419], ["O", "4a", 0.0072, 0.4335, 0.5717], ["O", "4a", 0.0622, 0.7434, 0.4304], ["O", "4a", 0.228, 0.9759, 0.1593], ["O", "4a", 0.2345, 0.4371, 0.3357]], "relaxed_in": "r²SCAN", "starting_structure": "a guess, made by putting other elements into another crystal's structure, and relaxing or resizing it with learned potentials"}, "values": {"largest_r_pm_per_V": 0.43, "largest_n3r_pm_per_V": 2.49, "largest_n3r_over_the_permittivity_along_the_field_pm_per_V": 0.18, "of_the_largest_r": {"light_polarised": "at θ = 90° from z and φ = 45° from x", "field": "along c", "electrons_part_pm_per_V": 0.1, "ions_part_pm_per_V": 0.33, "clamped_permittivity_along_the_field": 13.5, "vibrations_that_give_most": [{"frequency_cm-1": 173, "part_pm_per_V": 0.17, "kinetic_energy": "49% on Sr and 41% on O"}, {"frequency_cm-1": 189, "part_pm_per_V": 0.08, "kinetic_energy": "61% on Sr and 24% on O"}, {"frequency_cm-1": 122, "part_pm_per_V": -0.08, "kinetic_energy": "49% on Ba, 23% on Sr and 21% on O"}]}, "r_pm_per_V": {"r63": 0.43, "r52": 0.21, "r41": 0.09}, "electrons_parts_pm_per_V": {"r63": 0.1, "r52": 0.1, "r41": 0.1}, "ions_parts_pm_per_V": {"r63": 0.33, "r52": 0.11, "r41": -0.01}, "refractive_indices_for_light_polarised": {"along a": 1.788, "along b": 1.818, "along c": 1.793}}, "ground_state": {"method": "r²SCAN", "program": "dft", "energy_above_hull_meV_per_atom": 0, "magnetic_order": "none"}, "notes_on_the_results": {"notes": ["The electrons' response keeps r²SCAN's own gap, which is about 5.7 eV on its k-mesh, though a mesh can miss the band edges. The cell is clamped, as above its acoustic resonances, so the part that a piezoelectric strain adds is left out.", "The product n³r is largest for about the same light and field as r.", "The ratio of n³r to the clamped permittivity along the field is largest for about the same light and field as r."]}, "run_times": {"this_property": ["r²SCAN DFPT Raman tensors and χ⁽²⁾ with their ground state (28 atoms, 18 k-points, 36-point k-mesh for the density and further k-points of its own for the field's response): 78 s on 16 vCPUs (AMD EPYC).", "r²SCAN DFPT Γ-point phonons, permittivity and Born charges with their ground state (28 atoms, 24 k-points, further k-points of its own for the field's response): 99 s on 16 vCPUs (Intel Xeon).", "Together these used 47 vCPU-minutes."]}}